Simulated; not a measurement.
{"formula": "LaOSe", "space_group": "Cmce", "property": "elastic stiffness", "method": {"name": "r²SCAN, from the stresses under strains of about 1% with the atoms relaxed, at 0 K", "program": "dft", "known_error": "In our tests of r²SCAN on semiconductors and insulators without moments, the bulk modulus was typically 6% from the measured one (167 crystals), and the shear modulus 4%, mostly too high (57)."}, "notes": ["The constants are the independent ones, in Voigt's notation, with x along a and y in the plane of a and b.", "The first three moduli are a polycrystal's, as Hill's means of Reuss's and Voigt's bounds, and they give the sound speeds and the Debye temperature. The hydrostatic bulk modulus is a single crystal's, in the limit of zero pressure. The minimum conductivity is Cahill's estimate of what vibrations alone would carry in the same solid fully disordered, at high temperature, and isn't the crystal's.", "An elastically stable crystal can still have unstable vibrations."], "structure": {"cell": {"a": 13.621, "b": 6.086, "c": 6.082}, "sites": [["La", "8d", 0.1666, 0, 0], ["O", "8e", 0.25, 0.2432, 0.25], ["Se", "8f", 0, 0.1385, 0.6392]], "relaxed_in": "r²SCAN", "starting_structure": "a calculated one, made by putting other elements into a structure from the Materials Project or the Crystallography Open Database and relaxing it with the learned potential PET-OMat"}, "values": {"bulk_modulus_GPa": 87.5, "shear_modulus_GPa": 41.5, "young_modulus_GPa": 107, "poisson_ratio": 0.3, "elastically_stable": true, "elastic_constants_GPa": {"C11": 128, "C12": 53.8, "C13": 53.7, "C22": 159, "C23": 65.8, "C33": 161, "C44": 66.0, "C55": 30.1, "C66": 29.3}, "density_g_per_cm3": 6.16, "hydrostatic_bulk_modulus_GPa": 86.8, "bulk_modulus_bounds_GPa": [86.8, 88.3], "shear_modulus_bounds_GPa": [39.6, 43.4], "universal_anisotropy_index": 0.5, "bulk_over_shear_modulus": 2.11, "young_moduli_along_x_y_z_GPa": [103, 123, 124], "linear_compressibilities_along_x_y_z_per_TPa": [5.09, 3.24, 3.2], "longitudinal_sound_speed_km_per_s": 4.81, "transverse_sound_speed_km_per_s": 2.59, "mean_sound_speed_km_per_s": 2.9, "debye_temperature_K": 312, "minimum_lattice_thermal_conductivity_W_per_m_K": 0.73}, "ground_state": {"method": "r²SCAN", "program": "dft", "energy_above_hull_meV_per_atom": 29, "magnetic_order": "none"}, "notes_on_the_results": {"notes": ["The remaining notes are on the crystal's structure and ground state.", "At its size, the gap in r²SCAN is typically 20 to 40% too narrow, by our tests, and can be under half the real one."]}, "run_times": {"this_property": ["r²SCAN relaxation in a fixed cell for the elastic constants, 6 runs (12 atoms, 200 k-points): from 27 s (4 steps) to 45 s (5 steps) on 16 vCPUs (AMD EPYC), summing to 3.6 min."]}}